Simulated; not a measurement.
{"formula": "Li2IrO3", "space_group": "C2/m", "property": "relaxed structure and ground state", "method": {"name": "SCAN", "program": "VASP 6.6.1", "in_general": "The crystal is relaxed with density functional theory in VASP, a plane-wave PAW code, using SCAN, a meta-GGA functional, with spin. DFT starts from a learned potential's guess (PET-MAD or PET-OMat) where that lies near the starting structure, and from the starting structure too where the guess goes far. A few collinear magnetic orders are tried wherever a moment survives, and the relaxation keeps the starting symmetry unless such an order lowers it. All this is at 0 K, for perfectly ordered crystals, without zero-point energy, spin–orbit coupling, a Hubbard U or long-range dispersion forces. VASP gives the energies, forces and stresses, and our own optimiser moves the atoms and the cell, with the stress corrected for the finite cutoff."}, "values": {"volume_Å3_per_atom": 8.94, "density_g_per_cm3": 7.87, "formation_energy_eV_per_atom": -1.575, "band_gap_eV": 0.28, "least_direct_gap_eV": 0.3, "magnetic_order": "antiferromagnetic", "net_spin_moment_μB_per_formula_unit": 0.0, "largest_atomic_spin_moment_μB": 0.49}, "structure": {"cell": {"a": 5.04, "b": 8.864, "c": 5.08, "beta": 108.98}, "sites": [["Li", "2a", 0, 0, 0], ["Li", "2d", 0, 0.5, 0.5], ["Li", "4g", 0, 0.3435, 0], ["Ir", "4h", 0, 0.1699, 0.5], ["O", "4i", 0.2336, 0, 0.7319], ["O", "8j", 0.2502, 0.1703, 0.2614]], "relaxed_in": "SCAN", "starting_structure": "a calculated one from the Open Quantum Materials Database", "before_relaxation": {"space_group": "C2/m", "cell": {"a": 5.083, "b": 8.891, "c": 5.096, "beta": 109.39}, "sites": [["Li", "2a", 0, 0, 0], ["Li", "2d", 0, 0.5, 0.5], ["Li", "4g", 0, 0.3411, 0], ["Ir", "4h", 0, 0.1682, 0.5], ["O", "4i", 0.2366, 0, 0.7368], ["O", "8j", 0.2483, 0.1704, 0.2579]]}}, "notes_on_the_results": {"notes": ["Relaxed Li₂IrO₃: space group C2/m, 12 atoms in the primitive cell, 8.94 Å³ per atom, 7.87 g/cm³", "Neighbours: Li1 has 6 O (2 at 2.07 and 4 at 2.13 Å) [LiO₆ octahedron, angles 86 to 94°]. Li2 has 6 O (2 at 2.05 and 4 at 2.08 Å) [LiO₆ octahedron]. Li3 has 6 O (2 at 2.10, 2 at 2.11 and 2 at 2.15 Å) [LiO₆ octahedron, angles 85 to 97°]. Ir has 6 O (2 at 2.01, 2 at 2.02 and 2 at 2.03 Å) [IrO₆ octahedron, angles 85 to 92°]. O1 has 2 Ir at 2.03 Å and 4 Li (1 at 2.05, 1 at 2.07 and 2 at 2.10 Å). O2 has 2 Ir at 2.01 and 2.02 Å and 4 Li at 2.08 to 2.15 Å. The shortest Li–Li distance is 2.77 Å, Ir–Ir 2.89 Å and Li–Ir 2.93 Å.", "Formation energy: −1.575 eV per atom, from bcc Li (space group Im-3m), fcc Ir (space group Fm-3m) and O₂ molecules.", "Magnetism: antiferromagnetic, with no net moment. Spins are opposed in half of the Ir–Ir pairs at 2.89 Å and in none at 3.01 Å. The spins form (110) layers 1.4 to 2.8 Å apart, two up and two down. The moments within atomic spheres, whose radii are about 0.4 of each atom's shortest bond and so grow with it, are Ir ±0.49; O1 ±0.05; O2 ±0.14 and ±0.02 μB.", "This is the lowest state found from 14 collinear starts. On the structure to which parallel spins first relaxed, rougher runs with fewer k-points give the states these energies in meV per Ir, by the share of Ir–Ir pairs that are opposed: parallel, 0; none at 2.86 Å, none at 3.04 Å, all at 5.09 Å and 1/3 at 5.11 Å, +0.2; none at 2.86 Å, all at 3.04 Å, none at 5.09 Å and 2/3 at 5.11 Å, +4.9; none at 2.86 Å, all at 3.04 Å, all at 5.09 Å and all at 5.11 Å, +8.0; this order (half at 2.86 Å, none at 3.04 Å, none at 5.09 Å and half at 5.11 Å), +31; all at 2.86 Å, none at 3.04 Å, all at 5.09 Å and 2/3 at 5.11 Å (0.2 μB on Ir), +72. With each relaxed and with the full k-points, this state lies 7.3 meV per Ir below parallel spins. The list leaves out further states, from +18.9 up.", "Parallel spins gain 10.3 meV per Ir by a distortion that changes the crystal's symmetry, to which an opposed order led, and the comparison allows for that.", "This order strains the crystal by up to 2.0% and shifts atoms by up to 0.06 Å, which is averaged out in the structure above. Before that averaging, Ir has 6 O at 2.01 to 2.05 Å.", "Band gap (SCAN): 0.28 eV, indirect. The least direct gap is 0.30 eV. That is in the zone of the magnetic cell, which is twice as large as the crystal's primitive cell and folds its bands."]}, "run_times": {"this_calculation": ["VASP, SCAN single point, 8 runs (12 atoms, light settings): from 2.4 min (135 k-points) to 7.6 min (192 k-points, spin-polarised) on 4 vCPUs (AMD EPYC), summing to 48 min.", "VASP, SCAN single point, 14 runs (spin-polarised): from 4.7 min to 43 min (both of those: 24 atoms, 80 k-points, light settings) on 16 vCPUs, summing to 3.0 h.", "VASP, SCAN single point (24 atoms, 240 k-points, spin-polarised): 15 min on 32 vCPUs (AMD EPYC).", "The learned potential PET-OMat, finite-difference Hessian to precondition DFT's relaxation, 3 runs: from 9 s (12 atoms) to 15 s (24 atoms) on 4 vCPUs, summing to 33 s.", "VASP, SCAN relaxation, 2 runs (spin-polarised): 21 min (12 atoms, 192 k-points, 4 steps) and 71 min (24 atoms, 48 k-points, 11 steps) on 16 vCPUs (AMD EPYC).", "VASP, SCAN relaxation (24 atoms, 108 k-points, spin-polarised, 5 steps): 23 min on 32 vCPUs (AMD EPYC).", "VASP, SCAN single point with band energies (24 atoms, 108 k-points, bands at 438 k-points, spin-polarised): 43 min on 32 vCPUs (Intel Xeon).", "Together these used 120 vCPU-hours."]}}